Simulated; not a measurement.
{"formula": "CsBe2TiF8", "space_group": "P-1", "property": "magnetic ground state among collinear orders", "method": {"name": "r²SCAN+U (U = 1.4 eV on Ti)", "program": "dft", "known_error": "On oxides and halides with a U in our tests, it told rightly whether a magnet has a net moment or is an antiferromagnet in 158 of 184, missed measured ordered moments by 0.3 μB on average, and gave an order to 10 of 11 that really have none. Its competing phases and elements may have used any of our builds. Put on one zero, their energies agreed within 0.13 meV per atom in nine of ten, but about one magnetic run in fifty ended in another state."}, "notes": ["The moments are spins alone, and a site's is that within a sphere whose radius is about 0.4 of its atom's shortest bond.", "In our tests on five chlorides and bromides, the gap in r²SCAN with a U was up to 1.5 eV too narrow. We have tested no fluoride, whose gap may be several eV too narrow.", "A U can give moments to a compound with one d electron that really has none, as it does the metal SrVO₃, and VO₂, whose ions really pair.", "With a U, an order of the d orbitals can distort a crystal far more than it really does."], "caution": "Some of these results are doubtful; see the notes after them.", "values": {"magnetic_order": "ferromagnetic", "kind_of_order_is_decided_in_this_method": false, "net_moment_μB_per_formula_unit": 1.0, "magnetisation_T": 0.064, "site_moments_μB": {"Ti": 0.73}}, "structure": {"cell": {"a": 4.896, "b": 4.942, "c": 9.049, "alpha": 74.5, "beta": 89.98, "gamma": 60.84}, "sites": [["Cs", "1a", 0, 0, 0], ["Be", "2i", 0.2313, 0.5301, 0.7035], ["Ti", "1f", 0.5, 0, 0.5], ["F", "2i", 0.1079, 0.1589, 0.3595], ["F", "2i", 0.2492, 0.2627, 0.636], ["F", "2i", 0.2946, 0.4177, 0.8757], ["F", "2i", 0.4784, 0.6277, 0.6328]], "relaxed_in": "r²SCAN+U (U = 1.4 eV on Ti)", "starting_structure": "a calculated one from the Alexandria database"}, "ground_state": {"method": "r²SCAN+U", "program": "dft", "energy_above_hull_meV_per_atom": 11}, "notes_on_the_results": {"notes": ["The lowest orders that were compared lie within 1 meV per magnetic atom of each other, so in this method the crystal would order only below about 10 K, if at all, unless other pairs of spins couple more strongly.", "The crystal's relaxation began in space group R-3 with 12 atoms in the primitive cell, and didn't keep that symmetry.", "The magnetic order is undecided, since the lowest states are too close to rank with confidence. One of them has opposed spins and no net moment, and the values are for another.", "This is the lowest state found from nine collinear starts. With the full k-points, and relaxed only where that promised a gain, the best other state, in which the share of Ti–Ti pairs that are opposed is none at 4.90 Å, none at 4.94 Å and all at 9.05 Å, lies within 0.1 meV per Ti of it.", "The electrons with a U may settle in several states, and this is the lowest that a search found in this cell. The orbitals with a U have less symmetry than the starting structure, and the atoms were free to follow. A run that starts from free atoms' orbitals, with high parallel spins, ends instead in a metal. That lies 41 meV per atom above the lowest state that a search of the orbitals finds, with both on a starting guess that a learned potential had relaxed and DFT hadn't."]}}